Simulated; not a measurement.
{"formula": "Pd2PtAu", "space_group": "R-3m", "property": "magnetocrystalline anisotropy and orbital moments", "method": {"name": "r²SCAN with spin–orbit coupling, in the projected form, by second variation, summed by tetrahedra", "program": "dft", "known_error": "On 20 ferromagnetic metals in our tests, given their measured structures and orders, it had the measured easy direction for 16 and the anisotropy constant within a factor of two for 10, but another order can reverse its sign. r²SCAN has no unique form for spins that can tilt. On 60 random magnets with small cells, in the DFT code but with smearing, older PAW data and coarser k-meshes, the spin–orbit part in its multicollinear form, which we trust less, differed from the projected form's by a median of 21%, and had the other sign for 6. In the projected form, second variation came within 10% of self-consistent runs for 56 of the 58 of those that had both."}, "notes": ["With so heavy an element, second variation can be a third off a self-consistent result.", "The anisotropy is for 0 K, and includes the dipolar energy. We haven't tested the orbital moments against measurements."], "caution": "The crystal's structure or ground state is in some doubt; see the notes after the results.", "structure": {"cell": {"a": 2.803, "c": 27.582}, "sites": [["Pd", "6c", 0, 0, 0.2516], ["Pt", "3a", 0, 0, 0], ["Au", "3b", 0, 0, 0.5]], "relaxed_in": "r²SCAN", "starting_structure": "a calculated one from the Alexandria database"}, "values": {"anisotropy_constant_MJ_per_m3": -1.67, "anisotropy_energy_meV_per_magnetic_atom": -0.22, "easy_plane_at_right_angles_to": "c", "direction_is_clear_of_the_k_point_error": true, "spin_magnetisation_T": 0.16, "orbital_moments_μB": {"spins along c": {"Pd": 0.032, "Pt": 0.077, "Au": 0.003}, "spins along a": {"Pd": 0.006, "Pt": 0.138, "Au": 0.008}}}, "ground_state": {"method": "r²SCAN", "program": "dft", "energy_above_hull_meV_per_atom": 38, "magnetic_order": "ferromagnetic", "kind_of_order_is_decided_in_this_method": false}, "notes_on_the_results": {"notes": ["Spin–orbit coupling is added to the collinear state by second variation. In r²SCAN the spin moments within atomic spheres are Pd 0.28, Pt 0.32 μB. The magnetic atoms are taken to be those of Pd and Pt.", "The spins lie in the plane at right angles to c. Along c they cost 0.217 meV per magnetic atom more, so K = −1.67 MJ/m³, to within about 0.23 from the k-points and how they are summed.", "In meV per magnetic atom, the energy along a less that along c is made of −0.156 from spin–orbit coupling in second variation with smearing, −0.061 from removing the smearing and +0.000 from the dipolar fields between the atoms (without a sample's shape). Half the change in each element's spin–orbit energy is Pd +0.127, Pt −0.358, Au +0.002. That splits what two elements cause together equally between them, and would add up to the first part if second order were exact. Here the shares add up to −0.230, which is far from it, so they are at best a rough guide to which element causes the anisotropy.", "Orbital moments are means over a site's atoms, projected on orthogonalised (Löwdin) atomic orbitals, in second variation, and positive where parallel to the atom's spin.", "The anisotropy field 2|K|/M would be 26.5 T, but no field, magnetic hardness or energy product is given as a value where μ₀M is under 0.2 T.", "The dipolar part is summed over the spin density of the run without spin–orbit coupling. It leaves out each atom's field on itself, taking an atom to be all the points that lie nearest to it.", "In its projected form, r²SCAN sees the spin density only along the direction that is being tested, so a tilt of the spins away from that direction has no exchange field.", "The finest k-mesh has 18,225 points. The directions' energies are summed on it by tetrahedra, which have no smearing but converge more slowly with the k-mesh. The density, the spin and orbital moments and the elements' shares have a Gaussian smearing of 0.1 eV. The PAW data and the cutoff, of 627 eV, are the defaults of the DFT code.", "The remaining notes are on the crystal's structure and ground state.", "The magnetic order is undecided, since the lowest states are too close to rank with confidence. DFT often gives a metal weak moments that the real one lacks, so this one's may not be real.", "The moments vanish in a run with spin–orbit coupling, so the magnetic order that is given may exist only without it."]}, "run_times": {"this_property": ["r²SCAN single point (4 atoms, 675 k-points, spin-polarised): 16 s on 4 vCPUs (Intel Xeon).", "NumPy and SciPy, dipolar sum over the spin density: 2 s on 4 vCPUs (Intel Xeon).", "r²SCAN single point with force-theorem magnetic anisotropy, continued from the converged state, 2 runs (4 atoms, 675 k-points, spin-polarised): 98 s (5,400-point k-mesh for the non-self-consistent bands) and 3.3 min (18,225-point k-mesh for the non-self-consistent bands) on 4 vCPUs (Intel Xeon).", "Together these used 21 vCPU-minutes."]}}